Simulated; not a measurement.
{"formula": "CdZn2S3", "space_group": "Cc", "property": "point defect", "of": {"defect": "Zn on Cd's site"}, "method": {"name": "r²SCAN supercell at one k-point, searched from several starting structures in PBEsol, corrected for its size, and set against HSE06's band edges", "program": "VASP 6.6.1, with our DFT code for the band edges and the permittivity, and pydefect 0.10.1 for the correction", "known_error": "This sort of defect wasn't checked systematically, but donors' levels deeper than 0.1 eV were 0.4 eV from measured ones on average, and anion vacancies' 0.6 eV; formation energies were 0.5 eV off for Schottky and Frenkel pairs, nearly all in halides, and a like calculation of neutral oxygen vacancies was 0.8 eV off."}, "notes": ["Charges from +2 to −2 were calculated, in a supercell of 48 atoms whose images lie 10.3 Å apart. There, at one mean-value k-point, away from Γ, VASP relaxed 17 defect structures with PBEsol, and then, with r²SCAN, the best at each charge that the defect held. A relaxation stops, often at its first step in the second functional, once it is predicted to gain under 4 meV more in the first or 8 meV in the second, and that gain is counted. One that runs out of steps may have up to 50 meV left. The size correction (after Kumagai and Oba) uses a static permittivity of 8.8 to 8.9 by axis.", "An electron that might trap itself beside it wasn't sought. Only the nearest neighbours are listed, so longer bonds may be left out. HSE06 often makes so wide a gap too narrow, by a few tenths of an eV or, in the widest, by over 2 eV, so levels may lie further from one edge or both than is given, and one just inside the true gap may be missed. The edges' error also passes into the formation energies of charged states, and of those with a shallow or localised carrier.", "The remaining notes are on the crystal's structure and ground state.", "The gap in r²SCAN is typically 20 to 30% too narrow, by our tests."], "structure": {"cell": {"a": 6.787, "b": 11.804, "c": 6.76, "beta": 109.08}, "sites": [["Cd", "4a", 0, 0.0869, 0], ["Zn", "4a", 0.0004, 0.417, 0.0028], ["Zn", "4a", 0.0017, 0.2547, 0.5038], ["S", "4a", 0.1053, 0.4185, 0.3696], ["S", "4a", 0.1357, 0.2625, 0.8717], ["S", "4a", 0.1386, 0.0947, 0.3946]], "relaxed_in": "r²SCAN", "starting_structure": "a calculated one from the Alexandria database"}, "values": {"host_band_gap_eV": 2.82, "stable_charges": [0], "transition_levels": [], "formation_energy_with_fermi_level_at_valence_band_top_eV": {"+2": 0.79, "0": 0.03}, "formation_energy_with_fermi_level_in_mid_gap_eV": 0.03, "growth_for_these_energies": {"favours_the_defect": "most", "chemical_potentials_from_elements_at_0_K_eV": {"Zn": -0.34, "Cd": 0.0}, "in_equilibrium_with": ["the phases into which the crystal would decompose, in its place", "solid CdS from the Materials Project", "solid ZnS from the Materials Project"]}}, "ground_state": {"method": "r²SCAN", "program": "our DFT code", "energy_above_hull_meV_per_atom": 10, "magnetic_order": "none"}, "notes_on_the_results": {"notes": ["Aligned by the mean electrostatic potential, HSE06's valence-band top lies 0.44 eV below r²SCAN's, and its conduction-band bottom 0.20 eV above r²SCAN's, whose gap is 2.19 eV with the supercell's settings. Unless it is said below, a deep level stays put while those edges move, so its depth changes by that edge's shift.", "The defect is neutral at every Fermi level, with no level in the gap. No positive state was found to be stable in the gap (though the crossing (+2/0) lies only 0.38 eV inside the valence band).", "At a charge of 0, it has 4 S at 2.37 Å, where Cd had 4 S at 2.53 Å.", "At a charge of +2 it or the atoms near it can rearrange, but the best such structure that was found misses being stable by 0.76 eV where it comes nearest: it has 4 S at 2.25 to 2.44 Å, where Cd had 4 S at 2.53 Å, and lies 0.5 Å off the site, and 2 S atoms have moved 0.9 to 1.1 Å off their sites, and two S have formed a bond of 2.14 Å.", "These energies put the crystal 10 meV per atom above its competing phases of other formulas, which is within the functional's error, so it is taken as level with them, which narrows the chemical potentials' range or fixes them."]}, "run_times": {"this_property": ["Our DFT code, r²SCAN single point (12 atoms, 36 k-points): 7 s on 4 vCPUs (AMD EPYC 9R45).", "Our DFT code, HSE06 single point (12 atoms, 36 k-points): 59 s on 16 vCPUs (AMD EPYC).", "Our DFT code, r²SCAN single point with band energies (12 atoms, 80 k-points, bands at 4 k-points): 21 s on 4 vCPUs (AMD EPYC).", "Our DFT code, r²SCAN DFPT Γ-point phonons, permittivity and Born charges with their ground state (12 atoms, 4×4×4 k-mesh, further k-points of its own for the field's response): 87 s on 16 vCPUs (AMD EPYC).", "pydefect, finite-size charge corrections, 14 runs: 2 to 3 s each on 4 vCPUs, summing to 31 s.", "Its runs, timed or not, include those on the perfect crystal, and any on an element, but not those behind its hull of competing phases."]}}